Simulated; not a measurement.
{"formula": "Ca2YMoO6", "space_group": "P2_1/c", "property": "a calculation that gave no result", "of": {"calculation": "magnetocrystalline anisotropy", "settings": {"functional": "r2SCAN", "self-consistent": false}}, "method": {"name": "magnetocrystalline anisotropy, for the crystal as relaxed in r²SCAN+U (U = 2.7 eV on Mo)", "program": "dft"}, "notes": ["The remaining notes are on the crystal's structure and ground state.", "The gap in r²SCAN+U may be too narrow, but a U on Mo or W can also open a gap in a crystal that is really a metal.", "r²SCAN+U can choose the wrong magnetic order, or give one to a crystal that really has none.", "A U can give moments to a compound with one d electron that really has none, as it does the metal SrVO₃, and VO₂, whose ions really pair."], "caution": "The crystal's structure or ground state is in some doubt; see the notes after the results.", "structure": {"cell": {"a": 5.547, "b": 5.792, "c": 9.839, "beta": 125.08}, "sites": [["Ca", "4e", 0.2385, 0.0566, 0.7499], ["Y", "2a", 0, 0, 0], ["Mo", "2d", 0.5, 0, 0.5], ["O", "4e", 0.1656, 0.1762, 0.4492], ["O", "4e", 0.2564, 0.7099, 0.4354], ["O", "4e", 0.377, 0.0494, 0.2652]], "relaxed_in": "r²SCAN+U (U = 2.7 eV on Mo)", "starting_structure": "a calculated one from the Alexandria database"}, "ground_state": {"method": "r²SCAN+U", "program": "dft", "energy_above_hull_meV_per_atom": 30, "magnetic_order": "ferromagnetic", "kind_of_order_is_decided_in_this_method": false}, "notes_on_the_results": {"notes": ["The anisotropy is not settled, since r²SCAN loses the gap that the crystal has in its ground state; and since the spins' response to spin–orbit coupling could not be solved in second variation. The finest k-mesh has 168 points, with a smearing of 0.1 eV.", "The remaining notes are on the crystal's structure and ground state.", "The magnetic order is undecided, since the lowest states are too close to rank with confidence.", "The gap depends on the order: in r²SCAN+U and on the same k-points, another state, with opposed spins and no net moment, has a gap that is 0.39 eV wider."]}, "run_times": {"this_calculation": ["r²SCAN single point with force-theorem magnetic anisotropy, stopped by an error (20 atoms, 60 k-points, spin-polarised): 59 s on 16 vCPUs (AMD EPYC).", "r²SCAN single point, 2 runs (20 atoms, spin-polarised): 27 s (60 k-points) and 40 s (168 k-points) on 16 vCPUs (AMD EPYC).", "pymatgen, Ewald sums of magnetic dipoles: 1 s on 4 vCPUs (AMD EPYC).", "Together these used 34 vCPU-minutes."]}}